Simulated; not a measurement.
{"formula": "VP4O12", "space_group": "C2/c", "property": "electric field gradients and quadrupole couplings", "method": {"name": "r²SCAN+U (U = 1 eV on V)", "program": "dft", "known_error": "In our tests on 74 crystals, none a known magnet or with a U, 83 quadrupole couplings lay typically 10% from the measured ones, but small ones can be far off, and in four salts with nearly degenerate d orbitals Fe's Mössbauer splittings were mostly 1.6 to 3 times too large."}, "notes": ["The gradients are for atoms at rest. Vzz is the tensor's principal value of largest size. A coupling is the size of eQVzz/h, for the isotope's tabulated quadrupole moment Q (Stone, IAEA, INDC(NDS)-0833, 2021). A site's number counts its element's sites in the structure's order.", "The gradients are those of the magnetic state, whose order, uneven filling of the orbitals or slight distortion can give a site a gradient or an asymmetry that the structure's symmetry forbids. Where it makes a site's atoms differ, the largest is given. An NQR line leaves out the hyperfine field of that order, which would split it.", "The remaining notes are on the crystal's structure and ground state.", "r²SCAN+U can choose the wrong magnetic order, or give one to a crystal that really has none.", "A U can give moments to a compound with one d electron that really has none, as it does the metal SrVO₃, and VO₂, whose ions really pair."], "caution": "The crystal's structure or ground state is in some doubt; see the notes after the results.", "values": {"sites": {"V": {"Vzz_1e21_V_per_m2": -7.2, "asymmetry": 0.08, "Vzz_axis": "at 55° to its shortest bond (to O)", "isotope": "51V", "quadrupole_coupling_size_MHz": 9.05, "highest_NQR_line_MHz": 1.94}, "P1": {"Vzz_1e21_V_per_m2": -8.41, "asymmetry": 0.29}, "P2": {"Vzz_1e21_V_per_m2": -5.08, "asymmetry": 0.68}, "O1": {"Vzz_1e21_V_per_m2": 13.0, "asymmetry": 0.59, "isotope": "17O", "quadrupole_coupling_size_MHz": 8.04, "highest_NQR_line_MHz": 2.28}, "O2": {"Vzz_1e21_V_per_m2": 14.0, "asymmetry": 0.29, "isotope": "17O", "quadrupole_coupling_size_MHz": 8.64, "highest_NQR_line_MHz": 2.55}, "O3": {"Vzz_1e21_V_per_m2": 6.76, "asymmetry": 0.19, "isotope": "17O", "quadrupole_coupling_size_MHz": 4.19, "highest_NQR_line_MHz": 1.25}, "O4": {"Vzz_1e21_V_per_m2": 9.65, "asymmetry": 0.3, "isotope": "17O", "quadrupole_coupling_size_MHz": 5.97, "highest_NQR_line_MHz": 1.76}, "O5": {"Vzz_1e21_V_per_m2": 8.79, "asymmetry": 0.18, "isotope": "17O", "quadrupole_coupling_size_MHz": 5.44, "highest_NQR_line_MHz": 1.62}, "O6": {"Vzz_1e21_V_per_m2": 9.81, "asymmetry": 0.25, "isotope": "17O", "quadrupole_coupling_size_MHz": 6.07, "highest_NQR_line_MHz": 1.8}, "O7": {"Vzz_1e21_V_per_m2": 14.1, "asymmetry": 0.32, "isotope": "17O", "quadrupole_coupling_size_MHz": 8.73, "highest_NQR_line_MHz": 2.57}}}, "structure": {"cell": {"a": 9.256, "b": 13.602, "c": 7.478, "beta": 112.52}, "sites": [["V", "4e", 0, 0.1365, 0.25], ["P", "8f", 0.051, 0.3374, 0.0919], ["P", "8f", 0.1376, 0.0787, 0.6992], ["O", "4e", 0, 0.391, 0.25], ["O", "4e", 0, 0.8743, 0.25], ["O", "8f", -0.063, 0.3467, 0.8961], ["O", "8f", 0.1196, 0.031, 0.1905], ["O", "8f", 0.1072, 0.2341, 0.179], ["O", "8f", 0.144, 0.1259, 0.5211], ["O", "8f", 0.2121, 0.3933, 0.1213]], "relaxed_in": "r²SCAN+U (U = 1 eV on V)", "starting_structure": "a calculated one from the Materials Project"}, "ground_state": {"method": "r²SCAN+U", "program": "dft", "energy_above_hull_meV_per_atom": 29, "magnetic_order": "antiferromagnetic", "kind_of_order_is_decided_in_this_method": false}, "notes_on_the_results": {"notes": ["By Löwdin's projections, V's d orbitals hold 3.03 electrons, and dxy + dx²−y² − (dxz + dyz)/2 − dz² is −0.49, with z along the axis of Vzz. These counts move charge from anions to cations, so they compare only between sites with like neighbours, and to about 0.03 electron. A positive imbalance makes Vzz more positive, but uneven p orbitals, which aren't counted, often outweigh it.", "The remaining notes are on the crystal's structure and ground state.", "The crystal's relaxation moved far from the starting structure.", "Another structure of this formula, one from the Materials Project in space group Pbcn, lies 10 meV per atom below the crystal.", "The magnetic order is undecided, since the lowest states are too close to rank with confidence.", "The gap depends on the order: in r²SCAN+U and on the same k-points, another state, with a net moment of 1.0 μB per formula unit, has a gap that is 0.15 eV narrower.", "The electrons with a U may settle in several states, and this is the lowest that a search found in this cell."]}, "run_times": {"this_property": ["r²SCAN+U single point with electric field gradients (34 atoms, 96 k-points, spin-polarised): 1.8 min on 16 vCPUs (Intel Xeon).", "r²SCAN+U single point (34 atoms, 96 k-points, spin-polarised): 2.3 min on 16 vCPUs (Intel Xeon).", "Together these used 65 vCPU-minutes."]}}